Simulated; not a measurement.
{"formula": "SrAuSn", "space_group": "C2/m", "property": "optical response and colour of a metal", "method": {"name": "r²SCAN", "program": "dft", "known_error": "In our tests on 21 metals, its reflectance near 633 nm missed the measured one by 4 percentage points in the median, but by 19 to 28 in copper, TiN and AuAl₂, and in an earlier test by 38 in VN."}, "notes": ["The spectrum is that of independent particles, without local fields or spin–orbit coupling. The free electrons' damping isn't calculated, but taken as 0.1 eV. The transitions between bands are smeared by 0.1 eV, and their lifetimes, which would smooth peaks and dips, are left out.", "A reflectance is a flat surface's at normal incidence, and the colour is that of its mirror reflection in daylight. They and ε are means over polarisations. The film is free-standing and has that mean ε, and the sunlight is AM1.5G. The sphere is far smaller than the wavelength, and a value for a range is a mean over photon energy. The dip is the lowest clear local minimum from 390 to 750 nm, and its place is only rough.", "r²SCAN puts the filled d bands of Au too high, so any transitions from them begin too low, in a true metal by some tenths of an eV.", "The lowest plasmon is taken as the first energy at which ε₁ rises through zero with an ε₂ under 2, or under 5 if that zero is sharp. The strongest peak of energy loss can lie far higher. Over 8 eV ε₁ often grazes zero, so the plasmon can be many eV wide, and another zero could have counted. Its energy hasn't been tested against measurement."], "structure": {"cell": {"a": 11.39, "b": 4.749, "c": 7.882, "beta": 131.54}, "sites": [["Sr", "4i", 0.0523, 0, 0.3158], ["Au", "4i", 0.3347, 0, 0.2876], ["Sn", "4i", 0.3353, 0, 0.9053]], "relaxed_in": "r²SCAN", "starting_structure": "a calculated one from the Alexandria database"}, "values": {"unscreened_plasma_energy_of_free_electrons_eV": 3.82, "least_unscreened_plasma_energy_over_polarisations_eV": 3.02, "polarisation_of_plasmon_and_onset": "in the direction in which the crystal conducts best", "lowest_plasmon_eV": 11.59, "interband_onset_eV": null, "reflectance_percent": {"450 nm": 51, "550 nm": 54, "633 nm": 51, "650 nm": 51}, "permittivity_at_633_nm": {"ε1": 4.9, "ε2": 19}, "dip_in_reflectance": {"wavelength_nm": 740, "reflectance_percent": 49}, "interband_ε2": {"0.5 eV": 19, "0.75 eV": 21, "1 eV": 23, "1.25 eV": 20, "1.5 eV": 17, "2 eV": 19, "3 eV": 12, "5 eV": 5.1}, "colour_CIELAB": {"L*": 78, "a*": -3, "b*": 2, "C*": 4}, "sunlight_absorbed_by_an_opaque_piece_percent": 47, "daylight_through_a_10_nm_film_percent": 23, "width_of_hyperbolic_range_eV": 0.0, "absorption_of_a_small_sphere_in_water_um2_per_um3": {"400 to 700 nm": 17, "700 to 1350 nm": 5.6}, "mean_interband_ε2_from_800_to_2500_nm": 20}, "ground_state": {"method": "r²SCAN", "program": "dft", "energy_above_hull_meV_per_atom": 66, "magnetic_order": "none"}, "notes_on_the_results": {"notes": ["The free electrons' plasma energy is 3.82 eV (4.3 along b, 4.0 at 11° from a and 3.0 at 30° from c). The plasmon is given for light polarised in the direction in which the crystal conducts best. That polarisation's ε₁ first rises through zero at 0.82 eV, but with an ε₂ of 18 that is too damped to count as a plasmon. The lowest zero that is sharp, or has little loss, is the plasmon at 11.59 eV.", "Up to 8 eV, the mean ε₂ of the transitions between bands has local peaks of 23 at 1.0 eV and 20 at 2.2 eV. For light polarised in the direction in which the crystal conducts best, the ε₂ of the transitions between bands is already over 1 at 0.3 eV, the lowest energy that is looked at, so no onset is given. A clear window, in which it stays under 1 just above the plasmon, is looked for only where the plasmon lies under 5 eV.", "At 633 nm, by axis, ε is −0.61 + 18i at 21° from a, 0.57 + 20i along b and 15 + 19i at 20° from c. Depending on the polarisation, the reflectance runs from 48 to 53%, a contrast of 6 points by the unrounded values.", "The absorption of a small sphere of it in water has no strong, clear peak between 0.5 and 5 eV, but rises to 89 μm² per μm³ by 5 eV. The sphere's plasmon needs ε₁ near −3.5 and a small ε₂.", "From 0.62 eV to 2.39 eV, ε₁ is negative for one polarisation and positive for another, and that is the widest of several such stretches. But to count as hyperbolic it has to be larger in size than ε₂ in both, and no such range is 0.05 eV wide. Within that stretch it comes nearest at 0.73 eV, where ε is −7.3 + 17i along b and 5.6 + 14i perpendicular to the ab plane.", "The remaining notes are on the crystal's structure and ground state.", "The crystal lies 66 meV per atom above another structure of this formula, a measured one (COD 1510302) in space group Pnma."]}, "run_times": {"this_property": ["r²SCAN single point with independent-particle optics (6 atoms, 384 k-points, 96-point k-mesh for the optics, 99 bands, k·p interpolation between the k-points): 1.8 min on 4 vCPUs (Intel Xeon)."]}}